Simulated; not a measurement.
{"property": "adsorption energy", "adsorbate": "GaMe3", "adsorbate_name": "trimethylgallium", "adsorbate_formula": "C3H9Ga", "surface": "bare C54-TiSi₂(001)", "series": ["Adsorption of compounds of Ga on bare C54-TiSi₂(001), changing the ligands", "Adsorption of the compounds MMe3 on bare C54-TiSi₂(001), changing the central atom M", "Adsorption of GaMe3 on bare silicides and aluminides, changing the compound"], "definition": "The energy of the slab with one adsorbate, less those of the relaxed clean slab and the free adsorbate, so that a negative one means binding. It has no zero-point, thermal or spin–orbit term.", "method": "Plane-wave PAW DFT, with a dipole correction and Gaussian smearing of 0.2 eV, extrapolated to none. r²SCAN+rVV10 relaxed the slabs at a cutoff of 570 eV with a shifted 2×2 mesh, and their energies are single points with a Γ-centred 3×3 mesh. rev-vdW-DF2, vdW-DF2 and optB88-vdW each relaxed the lowest structure and its references again, with no search of its own (so a looser form may be lower in it) and with the slab scaled to its own lattice, at 510 eV (570 for vdW-DF2 and optB88-vdW). The free adsorbate is in a box, at Γ with 0.01 eV of smearing, relaxed from a conformer that the learned potential OrbMol chose. The DFT code's cutoffs are the middle of a smooth edge, and its single points have its search for lower electronic states. The slab's runs have no spin.", "slab": "The slab was cut from the bulk crystal, with 4 atomic layers. The lowest 2 are held at the bulk's places. Its cell has 32 Ti and 64 Si, and one adsorbate on one side, which is 0.64 per nm².", "search": "The learned potential PET-MAD with D3 and another learned potential proposed poses from 240 starts and 48 further moves. DFT took a few steps in 13 trials, and went on to relax 7. The search was for the whole molecule, and didn't look for its reactions, whose products may lie much lower. Starts were put in contact, so a barrier may lie between the gas and a structure here.", "known_errors": "This sort of face wasn't checked against measurements. On others r²SCAN+rVV10 mostly bound small adsorbates too strongly, with mean errors of 23% for atoms, radicals and CO on bare metals, 31% for other molecules there and 41% on bare conducting compounds. Against the RPA on its own structures, on Cu, Ru, Mo and TiN, r²SCAN+rVV10 bound molecules more strongly by 0.42 eV on average (44%, in 38 cases), and atoms and radicals by 0.45 eV (12%, in 17). rev-vdW-DF2 did so by 21% and 13%. In 70 random cases, two searches that were at least as thorough as this one differed by over 0.05 eV in five (by up to 1.2 eV, or about 50%), and in a sixth only one of them found a minimum with the molecule whole. So a lower structure is missed in a few per cent or more. In 25 cases, 1.3 to 2 times the area moved the energy by 0.02 eV on average (1%), and 0.19 at most. On ten metallic faces two more held layers moved CO's and O's energies by 0.06 eV on average (2%), and by 0.13 at most.", "notes": ["This four-layer slab takes a slight (2×1) distortion, which is calculated and not a measured one.", "The energies here count from a higher, metastable form."], "adsorption_energy_eV": {"r²SCAN+rVV10": -1.55, "rev-vdW-DF2": -1.39, "vdW-DF2": null, "optB88-vdW": -1.42}, "why_null": {"vdW-DF2": "The slab doesn't keep its form in that functional, where atoms of the clean one moved by up to 1.0 Å."}, "agreement": "The 3 functionals agree on the sign. They span 0.16 eV, or 10% of r²SCAN+rVV10's value.", "lower_product_from_another_start": {"about": "So in r²SCAN+rVV10 the whole adsorbate is at best metastable. The barrier to this wasn't calculated and may be high, and other products may lie lower.", "binding": "It is split into C2H6Ga (bonded to the surface's Si and Ti) and CH3 (bonded to the surface's Si and Ti). Within the adsorbate 1 Ga–C bond opened.", "energy_from_the_same_zero_eV": {"r²SCAN+rVV10": -2.31, "rev-vdW-DF2": -2.08, "vdW-DF2": null, "optB88-vdW": -2.16}, "why_null": {"vdW-DF2": "The slab doesn't keep its form in that functional, where atoms of the clean one moved by up to 1.0 Å."}}, "log10_of_the_desorption_rate_per_s": {"about": "Only an estimate, which takes the binding energy for the barrier. Its prefactor of 1e16 per second is assumed, and could be off by two or three powers of ten. Each 0.1 eV of error in the energy is about another, and r²SCAN+rVV10 mostly binds too strongly, so the true rate is probably higher, and may lie outside the range. A reaction may come first.", "150 °C": {"r²SCAN+rVV10": -2, "range_over_the_functionals": [-2, -1]}, "300 °C": {"r²SCAN+rVV10": 2, "range_over_the_functionals": [2, 4]}}, "in_r²SCAN+rVV10": {"geometry": {"about": "A bond here is a distance within 0.4 Å of the sum of two covalent radii, or 0.3 Å with H.", "binding": "Its Ga is bonded to 1 Si and 1 Ti of the surface; 2 of its H are each bonded to 1 Ti of the surface; 2 of its C are each bonded to 1 Ti of the surface.", "bonds_to_the_surface": {"adsorbate Ga (which had bonds to 3 C) to surface Si": {"ang": [2.46], "bond_index_ICOBI": [0.58]}, "adsorbate H (which had bonds to 1 C) to surface Ti": {"ang": [2.11, 2.11], "bond_index_ICOBI": [0.06, 0.06]}, "adsorbate C (which had bonds to 1 Ga and 3 H) to surface Ti": {"ang": [2.61, 2.62], "bond_index_ICOBI": [0.16, 0.16]}, "adsorbate Ga (which had bonds to 3 C) to surface Ti": {"ang": [3.1], "bond_index_ICOBI": [0.12]}}, "height_of_its_lowest_Ga_over_the_outermost_Si_and_Ti_ang": 2.24, "its_most_changed_bonds_free_and_adsorbed_ang": {"Ga–C": [[1.96, 2.049], [1.96, 2.044], [1.96, 1.989]], "C–H": [[1.092, 1.115], [1.093, 1.114], [1.09, 1.094], [1.09, 1.094]]}, "angles_free_and_adsorbed_deg": {"at its bonded Ga": [[119.9, 120.0, 120.1], [109.5, 110.1, 112.1]]}, "largest_move_in_the_slab_but_for_H_ang": {"Ti": 0.21}, "shortest_distance_to_its_periodic_images_ang": 7.7}, "parts_of_the_energy_eV": {"straining_the_slab": 0.28, "straining_the_adsorbate": 0.88, "joining_the_two_in_those_shapes": -2.71}, "rVV10's_term_within_the_whole_eV": -0.45, "bader_charges_e": {"net_on_the_adsorbate's_atoms": -0.4, "at_its_closest_bonds_before_and_after": {"surface Si": [-0.66, -0.68], "adsorbate H (which had bonds to 1 C)": [-0.01, -0.07], "adsorbate C (which had bonds to 1 Ga and 3 H)": [-0.41, -0.48], "adsorbate Ga (which had bonds to 3 C)": [1.31, 1.07]}}, "dipole_of_the_free_adsorbate_debye": 0.0, "work_function_clean_and_covered_eV": [3.84, 3.8], "d_band_centre_of_the_clean_site_from_the_fermi_level_eV": {"Ti": 0.96}, "structure": {"about": "In Å, from the slab's nearest atom, with z along the outward normal.", "cell_ang": [[12.547, 0.0, 0.0], [-1.763, 12.492, 0.0], [0.0, 0.0, 27.0]], "adsorbate": ["Ga 1.86 1.42 2.12", "C 1.25 3.02 3.14", "H 1.86 3.90 2.89", "H 1.34 2.84 4.21", "H 0.21 3.25 2.92", "C 0.63 -0.16 2.53", "H 0.22 0.18 3.49", "H 1.19 -1.08 2.70", "H -0.32 -0.48 2.03", "C 3.81 1.01 2.56", "H 4.74 1.31 2.02", "H 3.92 1.58 3.48", "H 3.94 -0.05 2.78"], "nearest_atoms_of_the_slab": ["Ti 0.00 0.00 0.00", "Ti 4.12 1.51 0.01", "Si 1.55 2.26 -0.18", "Si 6.93 1.13 -0.09", "Si -1.91 -1.97 -0.09", "Si 5.13 -0.91 -0.17", "Si 0.75 -2.75 -0.08", "Si 2.59 -0.79 -0.25", "Si 6.04 3.51 -0.09", "Si 3.33 4.26 -0.08", "Si -0.98 2.45 -0.15", "Si -2.80 0.41 -0.09", "Ti 0.63 4.72 -0.17"]}}, "as_the_other_functionals_relaxed_it": {"rev-vdW-DF2": {"lattice_longer_by_percent": 0.6, "binding": "Its Ga is bonded to 1 Si of the surface; 2 of its H are each bonded to 1 Ti of the surface; 2 of its C are each bonded to 1 Ti of the surface.", "bond_from_its_Ga_to_Si_ang": 2.48}, "optB88-vdW": {"lattice_longer_by_percent": 1.0, "binding": "Its Ga is bonded to 1 Si of the surface; 2 of its H are each bonded to 1 Ti of the surface; 2 of its C are each bonded to 1 Ti of the surface.", "bond_from_its_Ga_to_Si_ang": 2.5}}, "orbital_levels_from_the_vacuum_eV": {"about": "An empty level within 1.2 eV of the vacuum is left out.", "r²SCAN+rVV10": {"free_adsorbate": {"highest_filled": -6.41}}}, "runs_below": "They are those on the slab with its adsorbate, and any that ran out of memory. The references' had like inputs, and are left out with their warnings. The first steps were stopped after six on purpose, which the DFT code can call a failure.", "run_times": ["relaxations with a learned potential, and not DFT (109 atoms): 31 s on one shared H100.", "search for poses with the learned potential PET-MAD-S 1.6.0 and D3 (109 atoms): 850 s on 16 vCPUs (Intel Xeon).", "r²SCAN+rVV10 first steps from several poses in the DFT code, 4 runs (109 atoms): 512 to 1,322 s each on 8 vCPUs (AMD EPYC, Intel Xeon).", "r²SCAN+rVV10 relaxation, 7 runs (109 atoms): 88 to 629 s each on 8 vCPUs (AMD EPYC, Intel Xeon).", "r²SCAN+rVV10 single point, 2 runs (109 atoms): 185 to 319 s each on 16 vCPUs (AMD EPYC).", "rev-vdW-DF2 relaxation, 2 runs (109 atoms): 197 to 292 s each on 8 vCPUs (AMD EPYC).", "rev-vdW-DF2 single point, 2 runs (109 atoms): 176 to 239 s each on 16 vCPUs (Intel Xeon).", "vdW-DF2 relaxation, 2 runs (109 atoms): 953 to 1,138 s each on 8 vCPUs (AMD EPYC).", "vdW-DF2 single point, 2 runs (109 atoms): 61 to 66 s each on 16 vCPUs (AMD EPYC).", "optB88-vdW relaxation, 2 runs (109 atoms): 291 to 301 s each on 8 vCPUs (AMD EPYC).", "optB88-vdW single point, 2 runs (109 atoms): 104 to 327 s each on 16 vCPUs (AMD EPYC, Intel Xeon)."]}